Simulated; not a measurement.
{"formula": "Y2NiPt", "space_group": "P2_1/m", "property": "optical response and colour of a metal", "method": {"name": "r²SCAN", "program": "dft", "known_error": "In our tests on 21 metals, its reflectance near 633 nm missed the measured one by 4 percentage points in the median, but by 19 to 28 in copper, TiN and AuAl₂, and in an earlier test by 38 in VN."}, "notes": ["The spectrum is that of independent particles, without local fields or spin–orbit coupling. The free electrons' damping isn't calculated, but taken as 0.1 eV. The transitions between bands are smeared by 0.1 eV, and their lifetimes, which would smooth peaks and dips, are left out.", "A reflectance is a flat surface's at normal incidence, and the colour is that of its mirror reflection in daylight. They and ε are means over polarisations. The film is free-standing and has that mean ε, and the sunlight is AM1.5G. The sphere is far smaller than the wavelength, and a value for a range is a mean over photon energy.", "The lowest plasmon is taken as the first energy at which ε₁ rises through zero with an ε₂ under 2, or under 5 if that zero is sharp. The strongest peak of energy loss can lie far higher. Over 8 eV ε₁ often grazes zero, so the plasmon can be many eV wide, and another zero could have counted. Its energy hasn't been tested against measurement."], "structure": {"cell": {"a": 5.537, "b": 4.322, "c": 7.088, "beta": 90.59}, "sites": [["Y", "2e", 0.1386, 0.25, 0.3143], ["Y", "2e", 0.3598, 0.25, 0.8223], ["Ni", "2e", 0.8824, 0.25, 0.9683], ["Pt", "2e", 0.656, 0.25, 0.4527]], "relaxed_in": "r²SCAN", "starting_structure": "a calculated one from the Open Quantum Materials Database"}, "values": {"unscreened_plasma_energy_of_free_electrons_eV": 3.58, "least_unscreened_plasma_energy_over_polarisations_eV": 2.83, "polarisation_of_plasmon_and_onset": "in the direction in which the crystal conducts best", "lowest_plasmon_eV": 13.1, "interband_onset_eV": null, "reflectance_percent": {"450 nm": 48, "550 nm": 54, "633 nm": 54, "650 nm": 54}, "permittivity_at_633_nm": {"ε1": -2.1, "ε2": 18}, "interband_ε2": {"0.5 eV": 46, "0.75 eV": 47, "1 eV": 32, "1.25 eV": 29, "1.5 eV": 25, "2 eV": 17, "3 eV": 12, "5 eV": 6.7}, "plasmonic_quality_−ε1/ε2_at_633_nm": 0.12, "colour_CIELAB": {"L*": 78, "a*": -2, "b*": 5, "C*": 5}, "sunlight_absorbed_by_an_opaque_piece_percent": 42, "daylight_through_a_10_nm_film_percent": 27, "width_of_hyperbolic_range_eV": 0.0, "absorption_of_a_small_sphere_in_water_um2_per_um3": {"400 to 700 nm": 18, "700 to 1350 nm": 5.5}, "mean_interband_ε2_from_800_to_2500_nm": 36}, "ground_state": {"method": "r²SCAN", "program": "dft", "energy_above_hull_meV_per_atom": 15, "magnetic_order": "none"}, "notes_on_the_results": {"notes": ["The free electrons' plasma energy is 3.58 eV (4.1 along b, 3.7 along c and 2.8 along a). The plasmon is given for light polarised in the direction in which the crystal conducts best. That polarisation's ε₁ first rises through zero at 2.08 eV, but with an ε₂ of 15 that is too damped to count as a plasmon. The lowest zero that is sharp, or has little loss, is the plasmon at 13.10 eV.", "For light polarised in the direction in which the crystal conducts best, the ε₂ of the transitions between bands is already over 1 at 0.3 eV, the lowest energy that is looked at, so no onset is given. A clear window, in which it stays under 1 just above the plasmon, is looked for only where the plasmon lies under 5 eV.", "At 633 nm, by axis, ε is −5.5 + 20i at 16° from c, −1.3 + 15i along b and 0.59 + 18i at 16° from a. Depending on the polarisation, the reflectance runs from 51 to 60%, a contrast of 9 points.", "The absorption of a small sphere of it in water has no strong, clear peak between 0.5 and 5 eV, but rises to 75 μm² per μm³ by 5 eV. The sphere's plasmon needs ε₁ near −3.5 and a small ε₂.", "From 0.41 eV to 0.91 eV, ε₁ is negative for one polarisation and positive for another, and that is the widest of several such stretches. But to count as hyperbolic it has to be larger in size than ε₂ in both, and no such range is 0.05 eV wide. Within that stretch it comes nearest at 0.56 eV, where ε is −23 + 53i along c and 20 + 53i along a.", "The remaining notes are on the crystal's structure and ground state.", "The crystal lies 15 meV per atom above another structure of this formula, one from Alexandria in space group P2_1/m too but with its atoms arranged differently."]}, "run_times": {"this_property": ["r²SCAN single point with independent-particle optics (8 atoms, 336 k-points, 84-point k-mesh for the optics, 149 bands, k·p interpolation between the k-points): 3.3 min on 4 vCPUs (Intel Xeon)."]}}